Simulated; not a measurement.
{"formula": "GeVTe4", "space_group": "Cmc2_1", "property": "magnetic ground state among collinear orders", "method": {"name": "r²SCAN+rVV10", "program": "dft", "known_error": "On insulators without a U in our tests, it told rightly whether a magnet has a net moment or is an antiferromagnet in 124 of 135, missed measured ordered moments by 0.4 μB on average, and gave an order to 9 of 22 that really have none. Its competing phases and elements may have used any of our builds. Put on one zero, their energies agreed within 0.13 meV per atom in nine of ten, but about one magnetic run in fifty ended in another state."}, "notes": ["The moments are spins alone, and a site's is that within a sphere whose radius is about 0.4 of its atom's shortest bond.", "A label such as Te1 counts that element's sites, in the structure's order.", "The values with spin–orbit coupling rest on a further run, with no atom moved and the spins started along c. All the others leave it out.", "Without a U, the gap in r²SCAN+rVV10 of a compound with moments on an open d shell can be several times too narrow."], "caution": "Some of these results are doubtful; see the notes after them.", "structure": {"cell": {"a": 3.937, "b": 15.878, "c": 10.725}, "sites": [["Ge", "4a", 0, 0.2319, 0], ["V", "4a", 0, 0.3432, 0.1836], ["Te", "4a", 0, 0.0273, 0.7183], ["Te", "4a", 0, 0.1067, 0.4988], ["Te", "4a", 0, 0.2733, 0.7563], ["Te", "4a", 0, 0.3781, 0.4538]], "relaxed_in": "r²SCAN+rVV10", "starting_structure": "a calculated one from the Open Quantum Materials Database"}, "values": {"magnetic_order": "antiferromagnetic", "kind_of_order_is_decided_in_this_method": true, "net_moment_μB_per_formula_unit": 0.0, "site_moments_μB": {"Ge": [0.05, -0.05], "V": [1.61, -1.61], "Te1": [0.09, -0.09], "Te2": [0.09, -0.09], "Te3": [0.05, -0.05], "Te4": [0.03, -0.03]}, "with_spin_orbit": {"sizes_of_spin_moments_μB": {"V": 1.62}}, "without_it_on_the_same_k_points": {"sizes_of_spin_moments_μB": {"V": 1.61}}, "list_of_orders": [{"order": "the ground state's order (spins opposed in none of the V–V pairs at 3.93 Å, all at 6.44 Å and none at 7.31 Å)", "energy_meV_per_magnetic_atom": -11.3}, {"order": "spins opposed in none of the V–V pairs at 3.93 Å, all at 6.44 Å and all at 7.31 Å", "energy_meV_per_magnetic_atom": -9.6}, {"order": "spins opposed in none of the V–V pairs at 3.93 Å, half at 6.44 Å and half at 7.31 Å", "energy_meV_per_magnetic_atom": -5.2}, {"order": "parallel spins", "energy_meV_per_magnetic_atom": 0}, {"order": "spins opposed in all of the V–V pairs at 3.93 Å, half at 6.44 Å and none at 7.31 Å", "energy_meV_per_magnetic_atom": 22}]}, "ground_state": {"method": "r²SCAN+rVV10", "program": "dft", "energy_above_hull_meV_per_atom": 64}, "notes_on_the_results": {"notes": ["By their coarse meshes of k-points, the list's energies can be several meV off.", "Spins are parallel out to 3.94 Å, and opposed in all of the V–V pairs at 6.43 Å and in none at 7.32 Å. The spins form (010) layers 3.0 to 5.0 Å apart, two up and two down.", "This is the lowest state found from nine collinear starts. The list's distances and energies, per V, are from rougher runs with fewer k-points, on the structure relaxed from parallel spins. With the two compared states relaxed and with the full k-points, this state lies 11.7 meV per V below parallel spins. The list leaves out further states, from +0.1 up. In the list, the state at 0 is a metal."]}}